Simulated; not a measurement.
{"formula": "CuCr2WO8", "space_group": "Cmmm", "property": "band gap", "method": {"name": "HSE06, without phonons or spin–orbit coupling", "program": "dft", "known_error": "In our tests on 44 magnetic insulators of 3d metals, HSE06 missed the measured gap, mostly an edge of absorption, by 0.7 eV on average, and was usually too wide."}, "notes": ["HSE06 can hold up moments and open a false gap in a compound that is really a metal, as many with one d electron or a mixed valence are.", "HSE06 with spin–orbit coupling isn't set up here for magnets.", "Spin–orbit coupling, which is left out, may change this gap.", "Coordinates of k are in the reciprocal axes of the conventional cell.", "The remaining notes are on the crystal's structure and ground state.", "r²SCAN binds monovalent Cu in oxides too weakly against divalent Cu and the metal, by about 0.1 eV for each Cu atom in our test against measurement. So it makes Cu₂O unstable against CuO and Cu, though the real one is stable.", "r²SCAN+U can choose the wrong magnetic order, or give one to a crystal that really has none."], "caution": "The crystal's structure or ground state is in some doubt; see the notes after the results.", "structure": {"cell": {"a": 6.409, "b": 6.439, "c": 5.894}, "sites": [["Cu", "2a", 0, 0, 0], ["Cr", "4l", 0, 0.5, 0.2414], ["W", "2d", 0, 0, 0.5], ["O", "4g", 0.3112, 0, 0], ["O", "4h", 0.3019, 0, 0.5], ["O", "8n", 0, 0.2005, 0.2632]], "relaxed_in": "r²SCAN+U (U = 1 eV on Cr and 3 eV on W)", "starting_structure": "a calculated one from the Alexandria database"}, "values": {"band_gap_eV": 0.07, "gap_type": "direct", "valence_top_at": "zone-boundary point k = (0, 1, 0.5)", "conduction_bottom_at": "zone-boundary point k = (0, 1, 0.5)", "least_direct_gap_eV": 0.07, "band_gap_with_spin_orbit_eV": null, "sizes_of_the_largest_moments_within_atomic_spheres_μB": {"Cr": 2.03, "Cu": 0.8, "O": 0.44}}, "ground_state": {"method": "r²SCAN+U", "program": "dft", "energy_above_hull_meV_per_atom": 54, "band_gap_eV": 0.0, "band_gap_with_spin_orbit_eV": 0.0, "magnetic_order": "ferrimagnetic"}, "notes_on_the_results": {"notes": ["Both edges belong to the majority spin.", "The remaining notes are on the crystal's structure and ground state.", "The crystal comes out as a metal with its U, which suits insulators: a U favours moments, and an order of charges or orbitals that would open a gap can be missed."]}, "run_times": {"this_property": ["HSE06 single point with band energies, 4 runs (12 atoms, 108 k-points, spin-polarised): from 41 s to 61 s (both of those: bands at 4 k-points) on 16 vCPUs, summing to 3.2 min.", "PBEsol+U single point, 4 runs (12 atoms, 32 k-points, spin-polarised): 7 to 10 s each on 4 vCPUs (AMD EPYC), summing to 33 s.", "PBEsol+U search for the lowest filling of the orbitals (12 atoms, 32 k-points, spin-polarised, light settings): 28 s on 4 vCPUs (AMD EPYC).", "Together these used 56 vCPU-minutes."]}}